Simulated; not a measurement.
{"formula": "Sn5W8O22", "space_group": "P6_3/m", "property": "point defect", "of": {"defect": "Cl on O's site", "site": ["O", "2a", 0, 0, 0.25]}, "method": {"name": "HSE06 supercell at one k-point, with the atoms held where r²SCAN left them after a search in PBEsol, and corrected for its size", "program": "VASP 6.6.1, with our DFT code for the band gap and the permittivities, and pydefect 0.10.1 for the correction"}, "notes": ["Only the nearest neighbours are listed, so longer bonds may be left out.", "The remaining notes are on the crystal's structure and ground state.", "The gap in r²SCAN is typically 20 to 30% too narrow, by our tests."], "caution": "Some of these results are doubtful; see the notes after them.", "values": {"host_band_gap_eV": 2.36, "stable_charges": [1, 0], "transition_levels": [{"charges": "+1/0", "above_valence_band_eV": null, "below_conduction_band_eV": null}]}, "structure": {"cell": {"a": 7.735, "c": 18.634}, "sites": [["Sn", "4f", "1/3", "2/3", 0.0681], ["Sn", "6h", 0.1153, 0.3109, 0.25], ["W", "4f", "1/3", "2/3", 0.6702], ["W", "12i", 0.0561, 0.2225, 0.5599], ["O", "2a", 0, 0, 0.25], ["O", "6h", 0.4656, 0.1657, 0.25], ["O", "12i", 0.0563, 0.2334, 0.1224], ["O", "12i", 0.1219, 0.465, 0.6246], ["O", "12i", 0.1336, 0.72, 0.0029]], "relaxed_in": "r²SCAN", "starting_structure": "a calculated one from the Open Quantum Materials Database"}, "ground_state": {"method": "r²SCAN", "program": "our DFT code", "energy_above_hull_meV_per_atom": 6, "magnetic_order": "none"}, "notes_on_the_results": {"notes": ["Charges from +1 to −1 were calculated, in a supercell of 210 atoms whose images lie 13.4 Å apart. There, at one mean-value k-point, away from Γ, VASP relaxed twelve defect structures with PBEsol, and then, with r²SCAN, the best at each charge that the defect held. A relaxation stops, often at its first step in the second functional, once it is predicted to gain under 4 meV more in the first or 8 meV in the second, and that gain is counted. One that runs out of steps may have up to 50 meV left. The size correction (after Kumagai and Oba) uses a static permittivity of 16 to 25 by axis. Of three sites it is on the one that is lowest at a charge of +1, by 0.20 and 0.55 eV in PBEsol. Its other charges were started only there, and on another site its levels may differ. Of the five sites that O has, only three were calculated.", "VASP then ran HSE06 on two of the defect's structures and on the perfect cell, with the atoms held. Those are the states that were stable in r²SCAN or might become so, and the hybrid hasn't tested any other charge. The valence-band top is the perfect cell's highest level, moved by r²SCAN's step from its k-point to the true top, and the gap of 2.4 eV is HSE06's by our DFT code. These values leave out spin–orbit coupling, which narrows the ground state's gap by 0.07 eV.", "A carrier is widely spread in the hybrid. In so small a cell its exchange with itself and the size correction then make its level too deep, so that isn't settled.", "As the Fermi level rises through the gap, the defect's charge goes from +1 to 0. (+1/0) isn't settled, and came out 1.99 eV above the valence-band top and 0.36 eV below the conduction-band bottom. No negative state was found to be stable in the gap.", "Counting from the valence-band top, the study from r²SCAN's energies, in the same gap, has (+1/0) not settled.", "At a charge of +1, it has 3 Sn at 2.59 Å and 6 O at 2.88 Å, where O had 3 Sn at 2.11 Å and 6 O at 2.88 Å. At a charge of 0, with one unpaired electron and 58% of the atoms' spin on six W, it has 3 Sn at 2.60 Å and 6 O at 2.84 to 2.98 Å, where O had 3 Sn at 2.11 Å and 6 O at 2.88 Å.", "At a charge of 0 a carrier has a wide orbital, which in so small a cell gains up to 0.05 eV too much by exchange with itself, so it may be bound that much less. At a charge of 0 the structure wasn't relaxed in the hybrid, and may spread the electron too far in so polar a crystal, so its level may be deeper.", "At a charge of −1 the extra electrons spread widely from each of the search's usual starting structures that settled in PBEsol, whose conduction band lies too low. So three distorted starting structures were relaxed again at a k-point where that band lies 0.08 eV higher. None gave a settled structure with those electrons localised in the gap. A DX centre isn't ruled out."], "on_the_method": {"known_error": "Twenty donors' levels were 0.13 eV from measured ones on average, but the eight deeper than 0.1 eV were 0.3 off and the worst 1.2."}}, "run_times": {"this_property": ["Our DFT code, HSE06 single point with band energies (70 atoms, 9 k-points, bands at 1 k-point): 3.8 min on 32 vCPUs (AMD EPYC).", "Our DFT code, r²SCAN single point with band energies (70 atoms, 32 k-points, bands at 4 k-points): 19 s on 16 vCPUs (AMD EPYC).", "Our DFT code, r²SCAN DFPT Γ-point phonons, permittivity and Born charges with their ground state (70 atoms, 32 k-points, further k-points of its own for the field's response): 17 min on 16 vCPUs (AMD EPYC).", "pydefect, finite-size charge corrections, 23 runs: 2 to 12 s each on 4 vCPUs, summing to 90 s.", "Its runs, timed or not, include those on the perfect crystal, and the semilocal search for the defect's structures."]}}